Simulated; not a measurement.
{"formula": "Sr3YNi2O8", "space_group": "Amm2", "property": "band gap", "method": {"name": "HSE06, without phonons or spin–orbit coupling", "program": "dft", "known_error": "In our tests HSE06 and r²SCAN disagreed on which magnets are half-metals, as on Co₂MnSi and Co₂FeSi, and we have no test of one spin's gap against measurement."}, "notes": ["HSE06 exaggerates a metal's splitting of the spins, and can make a half-metal of one that really has no such gap, or no moments.", "The calculation keeps the crystal's symmetry, so it could miss a gap that needs orbitals or charges to order, or atoms to pair.", "The remaining notes are on the crystal's structure and ground state.", "r²SCAN+U can choose the wrong magnetic order, or give one to a crystal that really has none."], "caution": "Some of these results are doubtful; see the notes after them.", "structure": {"cell": {"a": 5.362, "b": 5.36, "c": 12.085}, "sites": [["Sr", "2a", 0, 0, 0], ["Sr", "2a", 0, 0, 0.2842], ["Sr", "2b", 0.5, 0, 0.4955], ["Y", "2b", 0.5, 0, 0.7731], ["Ni", "2a", 0, 0, 0.6404], ["Ni", "2b", 0.5, 0, 0.1372], ["O", "2a", 0, 0, 0.4842], ["O", "2a", 0, 0, 0.7999], ["O", "2b", 0.5, 0, 0.2958], ["O", "2b", 0.5, 0, 0.9656], ["O", "8f", 0.2596, 0.2401, 0.6472]], "relaxed_in": "r²SCAN+U (U = 2.4 eV on Ni)", "starting_structure": "a guess, made by putting other elements into another crystal's structure, and relaxing or resizing it with learned potentials"}, "values": {"band_gap_eV": 0.0, "gap_of_one_spin_eV": 2.92, "sizes_of_the_largest_moments_within_atomic_spheres_μB": {"Ni": 0.94, "O": 0.16}}, "ground_state": {"method": "r²SCAN+U", "program": "dft", "energy_above_hull_meV_per_atom": 31, "band_gap_eV": 0.0, "magnetic_order": "ferromagnetic", "kind_of_order_is_decided_in_this_method": false}, "notes_on_the_results": {"notes": ["Those differ slightly, which adds to the error of any difference between the runs, and can by itself fail a check.", "It is a half-metal in HSE06: the minority spin has a gap of 2.92 eV, with the Fermi level about 1.1 eV above the gap's lower edge.", "In r²SCAN+U it is a half-metal too.", "The remaining notes are on the crystal's structure and ground state.", "The magnetic order is undecided, since the lowest states are too close to rank with confidence.", "The crystal comes out as a metal with its U, which suits insulators: a U favours moments, and an order of charges or orbitals that would open a gap can be missed."]}, "run_times": {"this_property": ["HSE06 single point with band energies, 2 runs (14 atoms, 90 k-points, bands at 7 k-points, spin-polarised): 85 to 92 s each on 16 vCPUs (AMD EPYC).", "PBEsol+U single point, 5 runs (14 atoms, 3×3×3 k-mesh, spin-polarised): 9 to 12 s each on 4 vCPUs (AMD EPYC), summing to 53 s.", "PBEsol+U search for the lowest filling of the orbitals (14 atoms, 3×3×3 k-mesh, spin-polarised, light settings): 95 s on 4 vCPUs (AMD EPYC).", "PBEsol+U single point (14 atoms, 3×3×3 k-mesh, spin-polarised): 20 s on 4 vCPUs (AMD EPYC).", "Together these used 58 vCPU-minutes."]}}